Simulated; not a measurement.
{"formula": "AgAuGa2O4", "space_group": "P-6m2", "property": "band gap", "method": {"name": "HSE06, without phonons or spin–orbit coupling, but for the values that name the coupling", "program": "dft", "known_error": "In our tests on 80 compounds of Cu or Ag, HSE06 missed the measured gap by 0.35 eV on average, and was usually too narrow."}, "notes": ["The change that spin–orbit coupling makes to the gap is from HSE06 made self-consistent with it."], "structure": {"cell": {"a": 2.993, "c": 12.372}, "sites": [["Ag", "1a", 0, 0, 0], ["Au", "1d", "1/3", "2/3", 0.5], ["Ga", "2i", "2/3", "1/3", 0.2507], ["O", "2g", 0, 0, 0.1699], ["O", "2h", "1/3", "2/3", 0.3308]], "relaxed_in": "r²SCAN", "starting_structure": "a calculated one from the Open Quantum Materials Database"}, "values": {"band_gap_eV": 0.82, "gap_type": "indirect", "valence_top_at": "L", "conduction_bottom_at": "Γ", "least_direct_gap_eV": 2.69, "least_direct_gap_at": "M", "band_gap_with_spin_orbit_eV": 0.7, "least_direct_gap_with_spin_orbit_eV": 2.48}, "ground_state": {"method": "r²SCAN", "program": "dft", "energy_above_hull_meV_per_atom": 4, "band_gap_eV": 0.08, "band_gap_with_spin_orbit_eV": 0.0, "magnetic_order": "none"}, "run_times": {"this_property": ["HSE06 single point with band energies (8 atoms, 243 k-points, bands at 4 k-points): 24 s on 16 vCPUs (AMD EPYC).", "HSE06 single point (8 atoms, 243 k-points): 24 s on 16 vCPUs (AMD EPYC).", "HSE06 single point (8 atoms, 72 k-points): 8 s on 16 vCPUs (AMD EPYC).", "HSE06+SOC single point (8 atoms, 72 k-points): 25 s on 16 vCPUs (AMD EPYC).", "Together these used 22 vCPU-minutes."]}}